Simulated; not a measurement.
{"formula": "AuGaTe4", "space_group": "C2/m", "property": "plasma frequency and Fermi velocity", "method": {"name": "r²SCAN+rVV10", "program": "The DFT code and BoltzTraP2 26.3.1", "known_error": "In our tests on 28 metals, its plasma frequencies missed the measured ones by 13% in the median and were mostly too high, most of all in the magnets Fe and FeSn, at 1.7 and 2.6 times the measured."}, "notes": ["BoltzTraP2 interpolated the bands from 952 irreducible k-points. The sums over the Fermi surface are at 300 K, without spin–orbit coupling. The plasma frequency is Drude's, unscreened. All electrons are taken to have one mean free path λ, which isn't calculated. Correlations that make electrons heavier are left out."], "structure": {"cell": {"a": 12.913, "b": 4.109, "c": 7.147, "beta": 122.32}, "sites": [["Au", "2a", 0, 0, 0], ["Ga", "2d", 0, 0.5, 0.5], ["Te", "4i", 0.1306, 0, 0.443], ["Te", "4i", 0.3457, 0, 0.0312]], "relaxed_in": "r²SCAN+rVV10", "starting_structure": "a calculated one from the Alexandria database"}, "values": {"plasma_frequency_eV": 4.84, "rms_fermi_velocity_1e5_m_per_s": 8.35, "resistivity_times_mean_free_path_1e-16_ohm_m2": 19.3, "lowest_plasma_frequency_eV": 2.26, "highest_plasma_frequency_eV": 5.99, "resistivity_times_mean_free_path_along_best_axis_1e-16_ohm_m2": 13.5, "resistivity_times_mean_free_path_along_worst_axis_1e-16_ohm_m2": 67.2}, "ground_state": {"method": "r²SCAN+rVV10", "program": "dft", "energy_above_hull_meV_per_atom": 86, "magnetic_order": "none"}, "notes_on_the_results": {"notes": ["The plasma frequency is 5.99 eV at 5° from a, 5.43 along b and 2.26 at 5° from the normal to the ab plane, with a root mean square of 4.84. On their own k-mesh, these sums have 0.34 states per eV and atom at the Fermi level.", "The resistivity times λ is 13.5 × 10⁻¹⁶ Ω m² at 5° from a, 14.9 along b and 67.2 at 5° from the normal to the ab plane, with a harmonic mean of 19.3."]}, "run_times": {"this_property": ["r²SCAN+rVV10 single point with band energies, 5 runs (6 atoms, 288 k-points): from 12 s (bands at 144 k-points) to 30 s (bands at 320 k-points) on 16 vCPUs (Intel Xeon), summing to 1.9 min.", "BoltzTraP2, band interpolation and Boltzmann transport, 3 runs (6 atoms, 4 bands): from 5 s (144 irreducible k-points) to 8 s (952 irreducible k-points) on 4 vCPUs (AMD EPYC), summing to 18 s.", "Together these used 31 vCPU-minutes."]}}